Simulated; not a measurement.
{"formula": "Ni3GeS4", "space_group": "C2", "property": "refractive index and optical absorption", "method": {"name": "r²SCAN by independent particles, moved to HSE06's gap, without excitons, local fields, phonons or spin–orbit coupling", "program": "dft", "known_error": "We have no test on magnets, and in our tests on 54 other crystals with direct gaps over 1.2 eV, it missed the refractive index measured below the gap by 3% on average."}, "notes": ["HSE06 can open a false gap in a magnetic chalcogenide, pnictide or intermetallic compound of V, Cr, Fe, Co or Ni that is really a metal, or make a real gap far too wide: in one of our tests three times the measured one.", "The onsets share the error of HSE06's gap. In our tests on 44 magnetic insulators of 3d metals, HSE06 missed the measured gap, mostly an edge of absorption, by 0.7 eV on average, and was usually too wide.", "The remaining notes are on the crystal's structure and ground state.", "r²SCAN's large moments can open a gap in a chalcogenide or pnictide of Fe, Co or Ni that is really a metal, as FeSe is, though a real gap may also be over twice as wide.", "r²SCAN can choose the wrong magnetic order, or give one to a crystal that really has none."], "caution": "Some of these results are doubtful; see the notes after them.", "structure": {"cell": {"a": 11.519, "b": 5.032, "c": 5.165, "beta": 114.03}, "sites": [["Ni", "2a", 0, 0, 0], ["Ni", "4c", 0.2476, 0.4577, 0.2177], ["Ge", "2b", 0, 0.4581, 0.5], ["S", "4c", 0.1174, 0.7131, 0.8791], ["S", "4c", 0.1372, 0.2006, 0.3948]], "relaxed_in": "r²SCAN", "starting_structure": "a calculated one from the Open Quantum Materials Database"}, "values": {"refractive_index_at_long_wavelengths": 4.51, "electronic_permittivity": 20.4, "refractive_index_at_589_nm": 2.53, "refractive_index_at_589_nm_by_polarisation": {"along b": 2.46, "at 5° from a": 1.94, "nearly perpendicular to the ab plane": 3.28}, "birefringence_at_long_wavelengths": 0.558, "birefringence_at_589_nm": 1.339, "abbe_number": null, "onset_of_direct_absorption_at_1_per_μm_eV": 1.06, "onset_above_band_gap_eV": 0.04, "onset_of_direct_absorption_at_10_per_μm_eV": 1.15, "direct_absorption_at_589_nm_per_μm": 73, "efficiency_of_an_ideal_solar_cell_0.5_μm_thick_by_direct_absorption_percent": 30.0}, "ground_state": {"method": "r²SCAN", "program": "dft", "energy_above_hull_meV_per_atom": 54, "magnetic_order": "antiferromagnetic"}, "notes_on_the_results": {"notes": ["Every transition is moved up by 0.83 eV, which makes the least direct gap 1.06 eV, as in HSE06. The band gap in HSE06 is 1.01 eV, and without phonons nothing is absorbed between the two.", "The transition across r²SCAN's least direct gap is weak: its Kane energy 2|p|²/m is 0.19 eV, as a mean over polarisations. No transition at that point up to 3.0 eV higher has a mean Kane energy of 1 eV. But absorption is strong just above that gap, so the transition across the least direct gap doesn't describe the edge.", "The polarisations' onsets lie close together: their spread, from where one reaches 1 per μm to where all do, is 0.04 eV.", "Up to 8 eV, the mean ε₂, smoothed by 0.1 eV, has peaks of 40 at 1.6 eV, 8.5 at 3.0 eV and 7.6 at 5.5 eV.", "Light of 589 nm lies above the direct gap, so the index there is the real part of a complex one, which we haven't tested and which can change fast with the wavelength. The mean index doesn't rise from 656 nm to 486, where it is 3.33 and 1.73, so it has no Abbe number.", "Sunlight (AM1.5G) offers 47.4 mA/cm² above the band gap of 1.01 eV, of which a film 500 nm thick on a mirror, with no reflection at its front, absorbs 45.1. With only the radiative loss of a perfect absorber with that gap, a film's efficiency would be 30.0%. That is as uncertain as the absorption near the edge.", "The shift exceeds the gap that it corrects, so the strength of the absorption near the edge is uncertain. Where that absorption is strong, the index is uncertain too, even at long wavelengths. In a magnet one shift for all transitions is crude, and those within an ion's own shell, which colour many such crystals, are missing.", "The remaining notes are on the crystal's structure and ground state.", "The crystal's relaxation began in space group I-42m with 8 atoms in the primitive cell, and didn't keep that symmetry.", "Against the structure on which the magnetic orders were first compared, the lowest one's relaxation strains the crystal by up to 2.9% and shifts atoms by up to 0.19 Å."]}, "run_times": {"this_property": ["HSE06 single point with band energies (16 atoms, 30 k-points, bands at 11 k-points, spin-polarised): 1.8 min on 16 vCPUs (AMD EPYC).", "r²SCAN single point with independent-particle optics (16 atoms, 500 k-points, 178 bands, k·p interpolation between the k-points, spin-polarised): 3.9 min on 16 vCPUs (Intel Xeon).", "r²SCAN single point with independent-particle optics (16 atoms, 500 k-points, 1 k-point for the optics, 50 empty bands, spin-polarised): 9.2 min on 16 vCPUs (Intel Xeon).", "Together these used 4.0 vCPU-hours."]}}